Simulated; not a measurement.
{"formula": "Ba3YSn2O9", "space_group": "P-3m1", "property": "magnetocrystalline anisotropy and orbital moments", "method": {"name": "r²SCAN with spin–orbit coupling, by second variation with a local stand-in for r²SCAN's exchange–correlation kernel in the spins' response", "program": "dft", "known_error": "On 20 ferromagnetic metals in our tests, given their measured structures and orders, it had the measured easy direction for 15 and the anisotropy constant within a factor of two for 10, but another order can reverse its sign."}, "notes": ["These values belong to the calculated collinear order, which may well not be the real one, and another order would have others.", "The finest k-mesh has 1,920 points, with 129 empty bands and a smearing of 0.1 eV.", "An element's sites are numbered as they come in the structure.", "The remaining notes are on the crystal's structure and ground state.", "r²SCAN can give a metal moments that are too large, or that the real one lacks, and can choose the wrong order."], "caution": "The crystal's structure or ground state is in some doubt; see the notes after the results.", "structure": {"cell": {"a": 5.97, "c": 7.335}, "sites": [["Ba", "1a", 0, 0, 0], ["Ba", "2d", "1/3", "2/3", 0.3319], ["Y", "1b", 0, 0, 0.5], ["Sn", "2d", "1/3", "2/3", 0.8382], ["O", "3e", 0.5, 0, 0], ["O", "6i", 0.1726, 0.8274, 0.6781]], "relaxed_in": "r²SCAN", "starting_structure": "a calculated one from the Alexandria database"}, "values": {"anisotropy_constant_MJ_per_m3": null}, "ground_state": {"method": "r²SCAN", "program": "dft", "energy_above_hull_meV_per_atom": 37, "magnetic_order": "ferromagnetic", "kind_of_order_is_decided_in_this_method": false}, "notes_on_the_results": {"notes": ["None of the figures below is given as a value, since it is an oxide or a halide that comes out as a metal, which is often false and then spoils the anisotropy.", "Spin–orbit coupling is added to the collinear state by second variation. In r²SCAN the spin moments within atomic spheres are O1 0.08, O2 0.12 μB. The net spin moment gives μ₀M = 0.05 T.", "The easy axis comes out as c. Spins at right angles to it, along a, cost 0.0051 meV per magnetic atom more, so K = 0.0324 MJ/m³, to within about 0.0017 from the k-points and their smearing.", "Orbital moments within atomic spheres, in second variation, with the spins along c and then along a, and positive where parallel to the atom's spin: O2 0.002 and 0.001 μB.", "The remaining notes are on the crystal's structure and ground state.", "The magnetic order is undecided, since the lowest states are too close to rank with confidence.", "The ground state's Fermi level lies about 0.2 eV below a gap of about 3.4 eV, with 1 hole between them for every 15 atoms. The crystal's carriers and moments are those of holes in its anions' p bands. A functional without exact exchange spreads such holes too far, and so can a hybrid on the same symmetric structure. A real crystal would probably trap them, on single anions or in bonds between two, and not be a magnetic metal."]}, "run_times": {"this_property": ["r²SCAN single point with force-theorem magnetic anisotropy, 2 runs (15 atoms, 240 k-points, spin-polarised): 41 s and 1.7 min (1,920-point k-mesh for the non-self-consistent bands) on 16 vCPUs (AMD EPYC).", "pymatgen, Ewald sums of magnetic dipoles: 1 s on 4 vCPUs (Intel Xeon).", "Together these used 38 vCPU-minutes."]}}